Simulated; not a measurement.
{"formula": "NiFeSe2", "space_group": "P-4m2", "property": "magnetocrystalline anisotropy and orbital moments", "method": {"name": "r²SCAN with spin–orbit coupling, in the projected form, by second variation, summed by tetrahedra, without the spins' canting", "program": "dft", "known_error": "On 20 ferromagnetic metals in our tests, given their measured structures and orders, it had the measured easy direction for 16 and the anisotropy constant within a factor of two for 10, but another order can reverse its sign. r²SCAN has no unique form for spins that can tilt. On 60 random magnets with small cells, in the DFT code but with smearing, older PAW data and coarser k-meshes, the spin–orbit part in its multicollinear form, which we trust less, differed from the projected form's by a median of 21%, and had the other sign for 6."}, "notes": ["The anisotropy is for 0 K, and includes the dipolar energy. We haven't tested the orbital moments against measurements.", "The remaining notes are on the crystal's structure and ground state.", "Without a U, r²SCAN+rVV10 can turn an insulating sulfide or selenide with moments into a metal, as r²SCAN did GaV₄S₈ in our tests, though most such metals had no gap in HSE06 either.", "r²SCAN+rVV10 can give a metal moments that are too large, or that the real one lacks, and can choose the wrong order."], "caution": "Some of these results are doubtful; see the notes after them.", "structure": {"cell": {"a": 3.73, "c": 5.526}, "sites": [["Ni", "1a", 0, 0, 0], ["Fe", "1b", 0.5, 0.5, 0], ["Se", "2g", 0, 0.5, 0.2671]], "relaxed_in": "r²SCAN+rVV10", "starting_structure": "a calculated one from the Alexandria database"}, "values": {"anisotropy_constant_MJ_per_m3": -0.2, "anisotropy_energy_meV_per_magnetic_atom": -0.047, "easy_plane_at_right_angles_to": "c", "direction_is_clear_of_the_k_point_error": true, "orbital_moments_μB": {"spins along c": {"Ni": 0.052, "Fe": 0.048}, "spins along b": {"Ni": 0.048, "Fe": 0.068}}}, "ground_state": {"method": "r²SCAN+rVV10", "program": "dft", "energy_above_hull_meV_per_atom": 31, "magnetic_order": "antiferromagnetic"}, "notes_on_the_results": {"notes": ["In the calculated order, spins are opposed in half of the Fe–Ni pairs at 2.64 Å and in all of the Fe–Fe pairs at 3.73 Å. The real crystal's pattern can be another.", "Spin–orbit coupling is added to the collinear state by second variation. In r²SCAN the spin moments within atomic spheres are Ni ±0.54; Fe ±3.17 and ±2.99; Se ±0.04 μB. The magnetic atoms are taken to be those of Ni and Fe.", "The spins lie in the plane at right angles to c. Along c they cost 0.047 meV per magnetic atom more, so K = −0.197 MJ/m³, to within about 0.024 from the k-points and how they are summed.", "In meV per magnetic atom, the energy along b less that along c is made of −0.041 from spin–orbit coupling in second variation with smearing, −0.011 from removing the smearing and +0.005 from the dipolar fields between the atoms (without a sample's shape). Half the change in each element's spin–orbit energy is Ni +0.174, Fe −0.087, Se −0.131. That splits what two elements cause together equally between them, and would add up to the first part if second order were exact.", "Orbital moments are means over a site's atoms, projected on orthogonalised (Löwdin) atomic orbitals, in second variation, and positive where parallel to the atom's spin.", "The elements' parts nearly cancel, so second variation may be far off a self-consistent result.", "The dipolar part is summed over the spin density of the run without spin–orbit coupling. It leaves out each atom's field on itself, taking an atom to be all the points that lie nearest to it.", "In its projected form, r²SCAN sees the spin density only along the direction that is being tested, so a tilt of the spins away from that direction has no exchange field. Symmetry lets the spins cant when they lie along some of these directions. The projected form leaves out the energy of that canting, which can exceed the whole anisotropy, and reverse its sign.", "The finest k-mesh has 1,024 points. The directions' energies are summed on it by tetrahedra, which have no smearing but converge more slowly with the k-mesh. The density, the spin and orbital moments and the elements' shares have a Gaussian smearing of 0.1 eV. The PAW data and the cutoff, of 561 eV, are the defaults of the DFT code.", "The remaining notes are on the crystal's structure and ground state.", "The crystal's relaxation began in space group Pm with 4 atoms in the primitive cell, and ended within 0.03 Å of the higher symmetry of space group P-4m2.", "In its magnetic order, a distortion shifts atoms by up to 0.02 Å, which is averaged out in the structure that is given."]}, "run_times": {"this_property": ["r²SCAN single point (16 atoms, 128 k-points, spin-polarised): 46 s on 8 vCPUs (Intel Xeon).", "NumPy and SciPy, dipolar sum over the spin density: 7 s on 8 vCPUs (Intel Xeon).", "r²SCAN single point with force-theorem magnetic anisotropy, continued from the converged state, 2 runs (16 atoms, 128 k-points, spin-polarised): 3.5 min and 15 min (1,024-point k-mesh for the non-self-consistent bands) on 8 vCPUs (Intel Xeon).", "Together these used 2.6 vCPU-hours."]}}